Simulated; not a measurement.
{"formula": "Y4PtInGe4", "space_group": "C2/m", "property": "relaxed structure and formation energy", "method": {"name": "r²SCAN", "program": "dft", "known_error": "On alloys and other crystals with few anions or none in our tests, it missed measured formation enthalpies by 0.05 eV per atom and volumes by 1.5% on average. Its competing phases and elements may have used any of our builds. Put on one zero, their energies agreed within 0.13 meV per atom in nine of ten, but about one magnetic run in fifty ended in another state."}, "notes": ["A learned potential took the relaxation's first steps, and DFT finished it. No distortion of lower symmetry was looked for, except any that an order of spins or orbitals brings, so the crystal may be unstable against one.", "The values with spin–orbit coupling rest on a further run, with no atom moved and the spins started along c. All the others leave it out.", "The hull is built from a list of measured and predicted phases of these elements, in the same method. Most of those were relaxed by a learned potential and then loosely by DFT, which in a few left the potential's cell as it was.", "In our tests the cohesive energies of 22 transition metals missed by 0.4 eV per atom on average, and a compound carries its elements' errors in proportion.", "The states at the Fermi level are averaged over about 0.1 eV.", "A label such as Y1 counts that element's sites, in the structure's order.", "The formation energy is relative to hcp Y (ferromagnetic in r²SCAN, unlike the real metal; the moments lower that metal by about 40 meV per Y atom), fcc Pt, tetragonal In and diamond Ge.", "Our list of phases has no other structure of this formula, so none was compared."], "caution": "Some of these results are doubtful; see the notes after them.", "structure": {"cell": {"a": 20.273, "b": 4.286, "c": 10.413, "beta": 105.6}, "sites": [["Y", "4i", 0.278, 0, 0.1516], ["Y", "4i", 0.3681, 0, 0.5], ["Y", "4i", 0.3724, 0, 0.8582], ["Y", "4i", 0.4622, 0, 0.2259], ["Pt", "4i", 0.2399, 0, 0.6431], ["In", "2a", 0, 0, 0], ["In", "2c", 0, 0, 0.5], ["Ge", "4i", 0.0676, 0, 0.2865], ["Ge", "4i", 0.127, 0, 0.7005], ["Ge", "4i", 0.1413, 0, 0.9547], ["Ge", "4i", 0.1996, 0, 0.3713]], "relaxed_in": "r²SCAN", "before_relaxation": {"source": "a guess, made by putting other elements into another crystal's structure, and relaxing or resizing it with learned potentials", "space_group": "C2/m", "cell": {"a": 20.347, "b": 4.309, "c": 10.39, "beta": 105.54}, "sites": [["Y", "4i", 0.2789, 0, 0.1548], ["Y", "4i", 0.3685, 0, 0.501], ["Y", "4i", 0.3733, 0, 0.8595], ["Y", "4i", 0.4623, 0, 0.2292], ["Pt", "4i", 0.2408, 0, 0.6426], ["In", "2a", 0, 0, 0], ["In", "2c", 0, 0, 0.5], ["Ge", "4i", 0.0689, 0, 0.2873], ["Ge", "4i", 0.1275, 0, 0.7006], ["Ge", "4i", 0.1436, 0, 0.9543], ["Ge", "4i", 0.2, 0, 0.3712]]}}, "values": {"formation_energy_eV_per_atom": -0.971, "energy_above_hull_meV_per_atom": 0, "cohesive_energy_eV_per_atom": 4.98, "band_gap_eV": 0.0, "states_at_fermi_level_per_eV_per_atom": 0.39, "unenhanced_sommerfeld_coefficient_mJ_per_K2_per_mol_of_atoms": 0.93, "density_g_per_cm3": 7.29, "volume_Å3_per_atom": 21.78, "magnetic_order": "ferromagnetic", "kind_of_order_is_decided_in_this_method": false, "net_moment_μB_per_formula_unit": 0.43, "formation_energy_with_spin_orbit_eV_per_atom": -0.968, "band_gap_with_spin_orbit_eV": 0.0, "states_at_fermi_level_with_spin_orbit_per_eV_per_atom": 0.4, "dimensions_of_bonding": 3, "is_polar": false, "nearest_neighbours_Å": {"Pt–Ge": 2.49, "Ge–Ge": 2.58, "In–Ge": 2.85, "Y–Ge": 2.96}, "neighbours": {"Y1": "6 Ge at 2.97 to 3.12 Å, 2 Pt at 3.12 Å and 6 Y (2 at 3.60, 2 at 3.71 and 2 at 3.73 Å)", "Y2": "7 Ge at 3.01 to 3.32 Å, 3 Pt (2 at 3.14 and 1 at 3.33 Å), 2 In at 3.43 Å and 1 Y at 3.60 Å", "Y3": "6 Ge (2 at 2.96, 2 at 3.05 and 2 at 3.25 Å), 1 Pt at 3.00 Å, 2 In at 3.38 Å and 5 Y (1 at 3.69, 3 at 3.71 and 1 at 3.77 Å)", "Y4": "6 Ge (2 at 2.97, 2 at 3.03 and 2 at 3.23 Å), 4 In (2 at 3.42 and 2 at 3.49 Å) and 5 Y at 3.60 to 3.84 Å", "Pt": "4 Ge (2 at 2.49, 1 at 2.52 and 1 at 2.73 Å) and 6 Y at 3.00 to 3.33 Å", "In1": "4 Ge (2 at 2.93 and 2 at 3.03 Å) and 8 Y (4 at 3.38 and 4 at 3.42 Å)", "In2": "4 Ge (2 at 2.85 and 2 at 2.91 Å) and 8 Y (4 at 3.43 and 4 at 3.49 Å)", "Ge1": "1 Ge at 2.58 Å, 2 In at 2.91 and 2.93 Å and 6 Y (2 at 2.97, 2 at 3.05 and 2 at 3.11 Å)", "Ge2": "1 Pt at 2.52 Å, 1 Ge at 2.58 Å, 1 In at 2.85 Å and 6 Y (4 at 3.01 and 2 at 3.03 Å)", "Ge3": "1 Ge at 2.58 Å, 7 Y at 2.96 to 3.23 Å and 1 In at 3.03 Å", "Ge4": "3 Pt (2 at 2.49 and 1 at 2.73 Å), 1 Ge at 2.58 Å and 6 Y at 3.04 to 3.32 Å"}, "shortest_distances_of_other_pairs_Å": {"Pt–Pt": 3.78}, "lowest_mixture_of_other_formulas": [{"formula": "Y3Pt2Ge3", "space_group": "Cmcm", "share_of_atoms": 0.4, "formation_energy_eV_per_atom": -1.174, "structure_is_from": "Alexandria"}, {"formula": "YGe", "space_group": "Cmcm", "share_of_atoms": 0.3, "formation_energy_eV_per_atom": -0.977, "structure_is_from": "the Materials Project"}, {"formula": "Y2Ge3", "space_group": "Fmmm", "share_of_atoms": 0.167, "formation_energy_eV_per_atom": -0.826, "structure_is_from": "our own calculations"}, {"formula": "YIn3", "space_group": "Pm-3m", "share_of_atoms": 0.133, "formation_energy_eV_per_atom": -0.528, "structure_is_from": "the Materials Project"}], "energy_above_that_mixture_meV_per_atom": 0}, "notes_on_the_results": {"notes": ["The relaxed crystal is itself among the listed phases, one built by analogy with a form of Tb₄RhInGe₄.", "The magnetic order is undecided, since no order with opposed spins was tried. DFT often gives a metal weak moments that the real one lacks, so this one's may not be real."]}, "run_times": {"relaxation_and_ground_state": ["The learned potential PET-MAD, first guess at the structure, which DFT may not use (20 atoms): 9 s on 4 vCPUs (Intel Xeon).", "r²SCAN single point (20 atoms, 24 k-points, spin-polarised): 62 s on 4 vCPUs (Intel Xeon).", "r²SCAN single point, 5 runs (20 atoms): from 18 s (192 k-points) to 2.0 min (192 k-points, spin-polarised) on 16 vCPUs (Intel Xeon), summing to 3.9 min.", "r²SCAN relaxation, 2 runs (20 atoms): 16 s (108 k-points, 6 steps) and 2.8 min (96 k-points, spin-polarised, 5 steps) on 16 vCPUs.", "r²SCAN single point with band energies (20 atoms, 192 k-points, bands at 178 k-points, spin-polarised): 2.6 min on 16 vCPUs (Intel Xeon).", "r²SCAN single point with density of states (20 atoms, 60 k-points, 480-point k-mesh for the density of states, spin-polarised): 1.9 min on 16 vCPUs (Intel Xeon).", "r²SCAN+SOC single point with density of states (20 atoms, 60 k-points, 480-point k-mesh for the density of states): 3.9 min on 16 vCPUs (Intel Xeon).", "Together these used 4.2 vCPU-hours."]}}